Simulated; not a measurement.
{"formula": "MnO", "space_group": "Fm-3m", "property": "relaxed structure and ground state", "method": {"name": "PBE+D3", "program": "dft", "in_general": "The crystal is relaxed with density functional theory in a plane-wave PAW code, using PBE+D3, with spin. That is PBE, a GGA functional, with the D3(BJ) correction for dispersion forces. DFT starts from a learned potential's guess (PET-MAD or PET-OMat) where that lies near the starting structure, and from the starting structure too where the guess goes far. A few collinear magnetic orders are tried wherever a moment survives, and the relaxation keeps the starting symmetry unless such an order lowers it. All this is at 0 K, for perfectly ordered crystals, without zero-point energy, spin–orbit coupling or a Hubbard U."}, "caution": "Some of these results are doubtful; see the notes after them.", "structure": {"cell": {"a": 4.456}, "sites": [["Mn", "4a", 0, 0, 0], ["O", "4b", 0.5, 0.5, 0.5]], "relaxed_in": "PBE+D3", "starting_structure": "a measured one from the Crystallography Open Database", "before_relaxation": {"space_group": "Fm-3m", "cell": {"a": 4.446}, "sites": [["Mn", "4a", 0, 0, 0], ["O", "4b", 0.5, 0.5, 0.5]]}}, "values": {"volume_Å3_per_atom": 11.06, "density_g_per_cm3": 5.33, "formation_energy_eV_per_atom": -1.402, "band_gap_eV": 0.82, "least_direct_gap_eV": 1.46, "magnetic_order": "antiferromagnetic", "net_spin_moment_μB_per_formula_unit": 0.0, "largest_atomic_spin_moment_μB": 4.06}, "measured": ["Measured at an unlisted temperature: a = 4.446 Å (Zhang, Physics and Chemistry of Minerals, 1999; COD 9006658). The relaxed volume is 0.7% larger."], "notes_on_the_results": {"notes": ["Relaxed MnO: space group Fm-3m, 2 atoms in the primitive cell, 11.06 Å³ per atom, 5.33 g/cm³", "Neighbours: Mn has 6 O at 2.23 Å [MnO₆ octahedron]. O has 6 Mn at 2.23 Å. The shortest Mn–Mn distance is 3.15 Å.", "Formation energy: −1.402 eV per atom, from antiferromagnetic γ-Mn (space group I4/mmm, not its usual form) and O₂ molecules.", "D3's coefficients for Mn aren't steady in this crystal. As its lengths go from 85% to 102%, their change moves D3's energy by 219 meV per atom, by the program s-dftd3. In our tests of HSE06+D3, crystals in which it moved by over 8 meV per atom typically came out 2% larger in volume than in r²SCAN+rVV10, and others 3% smaller. So this cell and its energy may be false.", "Magnetism: antiferromagnetic, with no net moment. Spins are opposed in half of the Mn–Mn pairs at 3.15 Å and in all at 4.46 Å. The spins form alternating (111) layers, 2.6 Å apart. The pairs that O bridges at over 140° are Mn–O–Mn at 4.46 Å (180°), all opposed. The moments within atomic spheres, whose radii are about 0.4 of each atom's shortest bond and so grow with it, are Mn ±4.06 μB.", "This is the lowest state found from six collinear starts. On the structure relaxed from parallel spins, rougher runs with fewer k-points give the states these energies in meV per Mn, by the share of Mn–Mn pairs that are opposed: this order (half at 3.15 Å and all at 4.45 Å), −149; 2/3 at 3.15 Å and 1/3 at 4.45 Å, −121; 2/3 at 3.15 Å and none at 4.45 Å, −81; 1/3 at 3.15 Å and 1/3 at 4.45 Å, −72; parallel, 0. With each relaxed and with the full k-points, this state lies 161 meV per Mn below parallel spins. The list leaves out further states, from −68 up. In the list, the states at −121, −81, −72 and 0 are metals.", "This order strains the crystal by up to 2.8%, which is averaged out in the structure above.", "Band gap (PBE+D3): 0.82 eV, indirect. The least direct gap is 1.46 eV. That is in the zone of the magnetic cell, which is twice as large as the crystal's primitive cell and folds its bands."], "on_the_method": {"caveats": ["D3's coefficients for Mn aren't steady in this crystal. As its lengths go from 85% to 102%, their change moves D3's energy by 219 meV per atom, by the program s-dftd3. In our tests of HSE06+D3, crystals in which it moved by over 8 meV per atom typically came out 2% larger in volume than in r²SCAN+rVV10, and others 3% smaller. So this cell and its energy may be false.", "D3's coefficients change steeply with this crystal's size, which may have given it a false cell, energy, modulus or magnetic order."]}}, "run_times": {"this_calculation": ["PBE+D3 single point, 10 runs (spin-polarised): from 2 s (2 atoms, 9×9×9 k-mesh, light settings) to 11 s (8 atoms, 256 k-points, light settings) on 4 vCPUs (Intel Xeon), summing to 56 s.", "PBE+D3 relaxation, 3 runs (spin-polarised): from 9 s (4 atoms, 500 k-points, 10 steps) to 1.8 min (2 atoms, 16×16×16 k-mesh, 24 steps) on 4 vCPUs (Intel Xeon), summing to 2.5 min.", "PBE+D3 single point with band energies, 3 runs (4 atoms, 864 k-points, spin-polarised): from 3 s (bands at 29 k-points) to 6 s (bands at 300 k-points) on 4 vCPUs (Intel Xeon), summing to 12 s.", "s-dftd3, D3 dispersion energies at several volumes (2 atoms): 1 s on 4 vCPUs (AMD EPYC).", "Together these used 14 vCPU-minutes."]}}